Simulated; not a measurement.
{"formula": "Tl2SrThCl8", "space_group": "Pmmm", "property": "refractive index and optical absorption", "method": {"name": "r²SCAN+rVV10 by independent particles, moved to HSE06's gap, without excitons, local fields, phonons or spin–orbit coupling", "program": "dft", "known_error": "In our tests on 54 crystals with direct gaps over 1.2 eV, it missed the refractive index measured below the gap by 3% on average, while Abbe numbers were about a quarter too high, and absorption near the edge was often only half the measured."}, "notes": ["If p, d or f levels of Tl form a band edge, spin–orbit coupling mixes them, which can brighten a weak or forbidden transition, though not one that parity forbids, and can shrink the spread between polarisations.", "The onsets rest on HSE06's gap, which is too narrow in such halides, and leave out excitons, which lower a real edge and so take back part of that error. In our tests on five, that gap lay from 1.5 eV under the measured edge of absorption to 0.3 above it.", "In our tests on five halides of Tl or Pb, HSE06's gap with the coupling was 0.4 to 1.0 eV narrower than the measured one.", "Coordinates of k are in the reciprocal axes of the conventional cell.", "The remaining notes are on the crystal's structure and ground state.", "Without spin–orbit coupling, the gap in r²SCAN+rVV10 of a halide of Tl or Pb is typically about 10% too narrow."], "structure": {"cell": {"a": 4.846, "b": 7.508, "c": 9.762}, "sites": [["Tl", "2q", 0, 0, 0.2388], ["Sr", "1f", 0.5, 0.5, 0], ["Th", "1h", 0.5, 0.5, 0.5], ["Cl", "2m", 0, 0.2679, 0], ["Cl", "2n", 0, 0.2909, 0.5], ["Cl", "4v", 0.5, 0.2811, 0.2712]], "relaxed_in": "r²SCAN+rVV10", "starting_structure": "a calculated one from the Alexandria database"}, "values": {"refractive_index_at_long_wavelengths": 1.88, "electronic_permittivity": 3.55, "refractive_index_at_589_nm": 1.93, "refractive_index_at_589_nm_by_polarisation": {"along a": 1.9, "along b": 1.96, "along c": 1.93}, "birefringence_at_long_wavelengths": 0.047, "birefringence_at_589_nm": 0.055, "abbe_number": 28, "onset_of_direct_absorption_at_1_per_μm_eV": 4.48, "onset_above_band_gap_eV": 0.19, "onset_of_direct_absorption_at_10_per_μm_eV": 5.12, "direct_absorption_at_589_nm_per_μm": 0, "efficiency_of_an_ideal_solar_cell_0.5_μm_thick_by_direct_absorption_percent": 0.0}, "ground_state": {"method": "r²SCAN+rVV10", "program": "dft", "energy_above_hull_meV_per_atom": 70, "magnetic_order": "none"}, "notes_on_the_results": {"notes": ["Every transition is moved up by 0.90 eV, which makes the least direct gap 4.29 eV, as in HSE06. That is also its band gap.", "The transition across r²SCAN+rVV10's least direct gap, at the zone-boundary point k = (0.5, 0.5, 0), is forbidden or nearly so: its Kane energy 2|p|²/m is under 0.01 eV. The first transition at that point whose mean Kane energy is 1 eV or more lies 1.09 eV higher.", "Some polarisation reaches 1 per μm at 4.39 eV, and at 4.61 eV all of them do, a spread of 0.21 eV. By axis, it is first reached at 4.39 eV along a, 4.52 eV along b and 4.61 eV along c.", "Up to 11 eV, the mean ε₂, smoothed by 0.1 eV, has peaks of 5.2 at 7.3 eV and 4.0 at 10.4 eV.", "The remaining notes are on the crystal's structure and ground state.", "The crystal's relaxation began in space group P2/m with 12 atoms in the primitive cell, and ended within 0.03 Å of the higher symmetry of space group Pmmm."]}, "run_times": {"this_property": ["HSE06 single point with band energies (12 atoms, 16 k-points, bands at 4 k-points): 13 s on 16 vCPUs (Intel Xeon).", "r²SCAN+rVV10 single point with independent-particle optics (12 atoms, 48 k-points, 24-point k-mesh for the optics, 132 bands, k·p interpolation between the k-points): 2.1 min on 4 vCPUs (Intel Xeon).", "r²SCAN+rVV10 single point with independent-particle optics (12 atoms, 48 k-points, 1 k-point for the optics, 44 empty bands): 36 s on 4 vCPUs (Intel Xeon).", "Together these used 14 vCPU-minutes."]}}